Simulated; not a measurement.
{"material": "amorphous SiO₂/largely crystalline HfO₂ with an oxide layer of 75% Ag and 25% B", "family": "dipole layers between amorphous silica and largely crystalline hafnia", "design": {"dopant": "B", "codopant": "Ag", "share": 75}, "added_cations_1e14_per_cm2": {"Ag": 5.44, "B": 1.81}, "method": "Learned potentials made this structure. NEP89 quenched the two films, and PET-MAD relaxed them, and then, with every mass set to 25 u, melted the middle of the stack at 5000 K, held it at 3200 K for 4.5 ps, cooled it to 1400 K in 9 ps and then to 100 K, and relaxed it. r²SCAN at 500 eV (PAW, Γ point, dipole correction) then relaxed it for up to 12 steps, towards 0.12 eV/Å. Atoms tagged 0 stayed where the potentials put them, and those tagged 2 moved as one body. The undoped stacks' and crystalline oxides' values were calculated beforehand in the DFT code, with the same PAW files. A threshold shift is the vacuum step of a blank, which is the same stack with a layer of HfO₂, less this stack's.", "check_against_measurements": "This method missed its check: for six elements, differences between mean shifts were 0.32 V off, where 0.25 was allowed and predicting no change gives 0.44. That supports a large change's direction, and not its size. The other quantities are unchecked. No measured shift was compared for Ag. No measured shift was compared for B.", "limits": "There is no silicon channel, gate metal or fixed charge, and the layer was put at the interface by hand. The potentials have no explicit long-range electrostatics. PET-MAD's energies favour large dipoles more than r²SCAN's do, so it probably exaggerates differences between layers. The slab's free faces can set its gap. The melt's height is fixed by an assumed volume for each oxide, which the added thickness mostly repeats.", "note": "This is one small glass. Its step scatters from glass to glass by 0.6 to 1.2 V, depending on the layer, so only the mean of many is a prediction. A state's shares are as the DFT code divides it among the atoms, and another division would give other shares.", "zero_of_the_shifts": "The blank only adds HfO₂ to HfO₂, which should shift nothing, yet its vacuum step lies 0.26 ± 0.05 V from that of the stack with no layer, for an unknown cause. So the zero of these shifts is unsure by about that much, and those from the blank were mostly more negative than the measured ones.", "threshold_shift_of_all_cells_V": {"mean": -0.777, "standard_error": 0.094, "cells": 124, "mean_from_the_stack_with_no_layer": -0.51}, "r2SCAN": {"vacuum_step_hafnia_less_silica_eV": -1.544, "slab_gap_eV": 2.745, "highest_filled_state_shares": {"O": 0.35, "Si": 0.02, "Hf": 0.01, "B": 0.0, "Ag": 0.62}, "lowest_empty_state_shares": {"O": 0.43, "Si": 0.05, "Hf": 0.06, "B": 0.0, "Ag": 0.45}, "threshold_shift_V": 0.528, "largest_force_left_eV_per_angstrom": 0.08, "dopants": {"Ag": {"effective_coordination_number": 3.27, "oxygen_bond_angstrom": 2.295, "share_of_its_oxygens_on_Si": 0.63, "share_of_its_oxygens_on_Hf": 0.79}, "B": {"effective_coordination_number": 2.99, "oxygen_bond_angstrom": 1.369, "share_of_its_oxygens_on_Si": 0.83, "share_of_its_oxygens_on_Hf": 0.17}}, "Si_O_Si_bridges": 37, "oxygens_on_one_Si": 22, "O_O_bonds": 0}, "structure_from_the_learned_potentials": {"cell_angstrom": [10.5, 10.5, 29.0], "elements": "O Si O O O Si Si Si Si O O Si O O O O Si O O O O O O Si O Si O O O O O Si O O O O Si O O Si O O Si O Si Si O O O Si Si Si Si O Si Si O Si O O O Si Si O O O O O O O O O O Hf O O O Hf Hf Hf O O O Hf O O O O Hf Hf Hf Hf O Hf Hf O O O O O Hf Hf O O O Hf Hf Hf O O O O O O O Hf O O O O O O O Hf O O Hf Hf Hf O O Hf O O O O Hf O O O O O O Hf O B Ag Ag Ag Ag O Ag O O B O Ag O", "tags": "10011101111111000001100011010111011110101011100001010001110100000111000122221112212121111111212211222121222122221112111221121212211122112211221211111111111111", "positions_angstrom": [[4.03, 1.51, 12.502], [4.524, 10.298, 6.129], [1.972, 4.996, 6.675], [6.061, 3.076, 15.616], [0.394, 4.567, 9.956], [7.502, 2.565, 15.072], [3.104, 3.962, 7.246], [5.235, 8.254, 18.652], [4.756, 1.395, 11.066], [0.437, 8.304, 11.088], [8.677, 5.612, 15.013], [1.761, 7.482, 11.605], [8.731, 2.753, 16.095], [8.792, 3.814, 11.368], [4.598, 0.019, 7.767], [3.506, 0.895, 5.466], [0.924, 6.164, 7.141], [7.426, 4.479, 6.522], [9.435, 8.549, 8.839], [1.858, 6.095, 10.801], [6.293, 0.705, 11.174], [1.912, 10.171, 7.071], [0.801, 6.593, 8.71], [9.848, 1.529, 6.474], [2.591, 6.147, 16.918], [7.781, 6.689, 15.774], [3.828, 8.836, 5.905], [8.677, 1.157, 12.266], [4.62, 3.964, 6.578], [4.809, 5.869, 10.474], [7.87, 3.186, 13.633], [9.415, 8.073, 10.47], [3.237, 8.404, 8.424], [0.028, 2.84, 13.175], [4.133, 8.04, 14.385], [5.191, 8.586, 9.859], [3.082, 4.656, 16.366], [7.57, 10.186, 7.723], [9.085, 6.458, 10.606], [2.565, 8.672, 6.949], [1.527, 7.19, 13.196], [9.697, 3.078, 6.88], [9.046, 2.734, 12.592], [5.692, 7.602, 12.32], [5.674, 8.048, 13.896], [2.15, 1.126, 6.349], [9.974, 0.565, 7.787], [9.91, 5.659, 6.757], [6.497, 2.114, 7.11], [4.725, 4.419, 9.65], [7.138, 0.727, 6.539], [7.876, 0.212, 11.232], [8.919, 4.444, 7.228], [8.658, 4.427, 8.847], [4.135, 9.626, 9.052], [9.305, 4.827, 10.243], [3.875, 0.343, 10.124], [4.761, 7.468, 10.977], [6.092, 4.233, 8.725], [5.288, 1.17, 19.31], [2.488, 2.455, 7.245], [8.942, 10.105, 8.605], [6.124, 3.7, 7.181], [1.508, 7.546, 6.467], [8.492, 1.073, 5.694], [6.468, 7.017, 14.851], [8.622, 0.551, 9.853], [3.27, 8.036, 11.439], [3.309, 4.565, 8.711], [6.03, 0.002, 5.593], [0.724, 1.404, 5.616], [4.709, 2.98, 10.469], [3.532, 2.651, 21.716], [5.282, 3.768, 21.997], [0.035, 5.178, 21.515], [5.276, 5.139, 23.466], [1.961, 3.935, 19.707], [8.751, 2.651, 18.144], [8.764, 7.894, 18.143], [7.035, 1.185, 23.107], [7.033, 10.428, 21.525], [1.769, 1.226, 19.68], [1.781, 10.389, 23.479], [5.428, 2.15, 17.375], [7.03, 7.902, 21.708], [5.229, 9.235, 19.975], [1.789, 9.228, 19.727], [1.828, 8.47, 16.03], [2.608, 7.048, 14.916], [3.478, 0.14, 19.361], [10.489, 5.396, 19.382], [1.619, 2.592, 18.113], [3.52, 5.179, 21.516], [7.06, 0.078, 19.382], [8.786, 3.767, 22.0], [8.779, 5.142, 23.467], [4.053, 4.122, 17.59], [5.25, 4.251, 19.96], [8.788, 10.389, 23.477], [5.283, 10.39, 23.48], [5.28, 9.02, 22.007], [7.013, 5.19, 19.264], [3.529, 10.427, 21.523], [6.689, 8.802, 18.119], [0.035, 2.652, 21.718], [3.526, 6.43, 23.101], [1.783, 3.769, 22.004], [0.01, 0.087, 19.403], [0.034, 10.429, 21.519], [0.028, 7.903, 21.711], [5.286, 2.332, 23.526], [1.775, 7.582, 23.53], [8.728, 4.012, 19.841], [8.73, 9.234, 19.811], [7.462, 6.247, 17.358], [3.534, 1.182, 23.107], [6.191, 9.562, 14.137], [10.44, 9.212, 17.917], [10.473, 6.732, 17.853], [1.785, 2.332, 23.534], [5.28, 7.579, 23.529], [1.922, 6.49, 19.488], [7.367, 0.919, 14.839], [7.027, 6.432, 23.096], [0.044, 1.388, 17.775], [7.025, 5.178, 21.511], [3.573, 5.246, 19.394], [8.78, 9.02, 22.003], [0.034, 1.181, 23.107], [3.532, 5.126, 14.885], [5.252, 0.539, 15.869], [1.621, 7.941, 18.01], [7.036, 2.653, 21.713], [8.776, 7.582, 23.528], [8.679, 6.478, 19.612], [3.37, 1.432, 17.691], [1.778, 9.02, 22.004], [3.528, 7.903, 21.717], [5.185, 6.668, 18.992], [7.233, 1.116, 17.656], [1.779, 5.14, 23.477], [8.784, 2.332, 23.534], [8.582, 8.091, 16.092], [0.028, 6.434, 23.1], [8.776, 1.245, 19.661], [1.077, 5.728, 9.767], [3.2, 10.21, 15.767], [1.989, 2.165, 12.775], [10.495, 4.093, 15.218], [4.453, 3.2, 13.884], [1.974, 3.493, 16.272], [10.154, 6.494, 13.9], [8.336, 9.06, 11.297], [6.889, 3.569, 18.108], [6.215, 0.16, 14.975], [3.813, 8.817, 18.05], [9.15, 10.351, 15.987], [10.46, 3.916, 18.046]]}, "structure_after_r2SCAN": {"cell_angstrom": [10.5, 10.5, 29.0], "elements": "O Si O O O Si Si Si Si O O Si O O O O Si O O O O O O Si O Si O O O O O Si O O O O Si O O Si O O Si O Si Si O O O Si Si Si Si O Si Si O Si O O O Si Si O O O O O O O O O O Hf O O O Hf Hf Hf O O O Hf O O O O Hf Hf Hf Hf O Hf Hf O O O O O Hf Hf O O O Hf Hf Hf O O O O O O O Hf O O O O O O O Hf O O Hf Hf Hf O O Hf O O O O Hf O O O O O O Hf O B Ag Ag Ag Ag O Ag O O B O Ag O", "tags": "10011101111111000001100011010111011110101011100001010001110100000111000122221112212121111111212211222121222122221112111221121212211122112211221211111111111111", "positions_angstrom": [[3.988, 1.47, 12.472], [4.524, 10.298, 6.129], [1.972, 4.996, 6.675], [5.919, 2.96, 15.556], [0.385, 4.559, 9.944], [7.36, 2.476, 14.992], [3.104, 3.962, 7.246], [5.07, 8.095, 18.559], [4.731, 1.383, 11.049], [0.416, 8.31, 11.071], [8.584, 5.535, 14.889], [1.73, 7.481, 11.584], [8.578, 2.64, 16.03], [8.783, 3.797, 11.364], [4.598, 0.019, 7.767], [3.506, 0.895, 5.466], [0.924, 6.164, 7.141], [7.426, 4.479, 6.522], [9.435, 8.549, 8.839], [1.84, 6.086, 10.804], [6.265, 0.687, 11.152], [1.912, 10.171, 7.071], [0.801, 6.593, 8.71], [9.848, 1.529, 6.474], [2.483, 5.985, 16.897], [7.655, 6.549, 15.699], [3.828, 8.836, 5.905], [8.646, 1.125, 12.255], [4.62, 3.964, 6.578], [4.778, 5.862, 10.45], [7.761, 3.129, 13.576], [9.394, 8.066, 10.461], [3.237, 8.404, 8.424], [-0.039, 2.798, 13.198], [4.023, 7.928, 14.333], [5.188, 8.585, 9.858], [2.953, 4.508, 16.305], [7.57, 10.186, 7.723], [9.084, 6.448, 10.605], [2.565, 8.672, 6.949], [1.463, 7.167, 13.167], [9.697, 3.078, 6.88], [8.992, 2.704, 12.582], [5.639, 7.533, 12.295], [5.57, 7.933, 13.871], [2.15, 1.126, 6.349], [9.974, 0.565, 7.787], [9.91, 5.659, 6.757], [6.497, 2.114, 7.11], [4.719, 4.41, 9.643], [7.138, 0.727, 6.539], [7.845, 0.191, 11.217], [8.919, 4.444, 7.228], [8.658, 4.427, 8.847], [4.135, 9.626, 9.052], [9.301, 4.816, 10.246], [3.845, 0.339, 10.107], [4.722, 7.454, 10.95], [6.092, 4.233, 8.725], [5.13, 0.997, 19.213], [2.488, 2.455, 7.245], [8.942, 10.105, 8.605], [6.124, 3.7, 7.181], [1.508, 7.546, 6.467], [8.492, 1.073, 5.694], [6.324, 6.863, 14.81], [8.612, 0.542, 9.851], [3.234, 8.043, 11.411], [3.309, 4.565, 8.711], [6.03, 0.002, 5.593], [0.724, 1.404, 5.616], [4.701, 2.968, 10.458], [3.36, 2.481, 21.627], [5.11, 3.597, 21.908], [-0.137, 5.008, 21.426], [5.104, 4.968, 23.377], [1.804, 3.758, 19.607], [8.584, 2.48, 18.071], [8.615, 7.722, 18.077], [6.863, 1.014, 23.018], [6.861, 10.258, 21.436], [1.595, 1.06, 19.59], [1.609, 10.218, 23.39], [5.266, 1.996, 17.285], [6.858, 7.732, 21.619], [5.054, 9.066, 19.886], [1.636, 9.064, 19.652], [1.683, 8.3, 15.987], [2.514, 6.918, 14.877], [3.311, -0.02, 19.276], [10.323, 5.22, 19.3], [1.443, 2.414, 18.019], [3.348, 5.008, 21.427], [6.9, -0.089, 19.291], [8.614, 3.596, 21.911], [8.607, 4.971, 23.378], [3.936, 3.948, 17.501], [5.076, 4.091, 19.876], [8.616, 10.219, 23.388], [5.111, 10.219, 23.391], [5.108, 8.849, 21.918], [6.843, 5.02, 19.177], [3.357, 10.257, 21.434], [6.53, 8.628, 18.041], [-0.137, 2.481, 21.629], [3.354, 6.259, 23.012], [1.611, 3.599, 21.915], [-0.16, -0.08, 19.32], [-0.138, 10.259, 21.43], [-0.144, 7.733, 21.622], [5.114, 2.161, 23.438], [1.603, 7.412, 23.442], [8.565, 3.843, 19.752], [8.564, 9.064, 19.728], [7.341, 6.061, 17.264], [3.362, 1.012, 23.018], [6.107, 9.428, 14.128], [10.285, 9.032, 17.855], [10.319, 6.553, 17.782], [1.613, 2.161, 23.445], [5.108, 7.409, 23.44], [1.749, 6.319, 19.437], [7.205, 0.842, 14.731], [6.855, 6.262, 23.007], [-0.131, 1.211, 17.686], [6.853, 5.007, 21.422], [3.407, 5.08, 19.303], [8.608, 8.849, 21.914], [-0.138, 1.01, 23.018], [3.422, 5.01, 14.837], [5.106, 0.414, 15.798], [1.46, 7.767, 17.953], [6.864, 2.482, 21.624], [8.604, 7.411, 23.439], [8.509, 6.307, 19.541], [3.204, 1.269, 17.61], [1.606, 8.849, 21.915], [3.356, 7.732, 21.628], [5.019, 6.509, 18.902], [7.091, 0.943, 17.566], [1.607, 4.969, 23.389], [8.612, 2.162, 23.445], [8.43, 7.958, 16.037], [-0.144, 6.263, 23.012], [8.609, 1.074, 19.591], [1.068, 5.72, 9.762], [3.004, 10.11, 15.672], [1.908, 2.102, 12.743], [10.351, 4.069, 15.234], [4.341, 3.201, 13.77], [1.833, 3.356, 16.196], [10.093, 6.457, 13.861], [8.303, 9.041, 11.281], [6.724, 3.39, 18.049], [6.082, 0.057, 14.912], [3.657, 8.669, 17.947], [8.964, 10.237, 15.932], [10.3, 3.744, 17.966]]}, "run_times": ["melt and quench of 2 cells with the learned potential PET-MAD, 64 runs (158 atoms): 3,214 to 6,331 s each on 4 vCPUs (AMD EPYC, Intel Xeon).", "r²SCAN relaxation, 126 runs (158 atoms): 135 to 856 s each on 16 vCPUs (AMD EPYC, Intel Xeon).", "HSE06 single point, 4 runs (158 atoms): 378 to 540 s each on 16 vCPUs (AMD EPYC)."]}